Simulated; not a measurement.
{"formula": "Ag2CuO2", "space_group": "Immm", "property": "Bader charges", "method": {"name": "r²SCAN+U (U = 3 eV on Cu), with Bader's analysis of the density", "program": "our DFT code", "known_error": "In our tests on over 100 crystals, our DFT code's and VASP's mean charges of an element differed by 0.01 e in the median, and by about 0.3 e at most, in perchlorates, where our DFT code's match a calculation with all the electrons."}, "notes": ["A Bader charge is not an oxidation state: in a salt it's usually smaller, and in an alloy it also counts how the atoms share the space.", "Our own script averages the atoms' charges, and gives any maximum of the density on a bond between two like atoms of a non-metal or metalloid to those atoms.", "Electrons between the atoms, as in an electride, count as an atom's unless the density has a maximum there.", "The remaining notes are on the crystal's structure and ground state.", "r²SCAN+U can choose the wrong magnetic order, or give one to a crystal that really has none."], "caution": "The crystal's structure or ground state is in some doubt; see the notes after the results.", "values": {"mean_charges_e": {"Ag": 0.55, "Cu": 1.03, "O": -1.07}, "mean_basin_volumes_Å3": {"Ag": 16.8, "Cu": 10.0, "O": 10.6}}, "structure": {"cell": {"a": 2.919, "b": 4.425, "c": 10.011}, "sites": [["Ag", "4i", 0, 0, 0.3518], ["Cu", "2a", 0, 0, 0], ["O", "4j", 0.5, 0, 0.1315]], "relaxed_in": "r²SCAN+U (U = 3 eV on Cu)", "starting_structure": "a calculated one from the Materials Project"}, "ground_state": {"method": "r²SCAN+U", "program": "our DFT code", "energy_above_hull_meV_per_atom": 49, "magnetic_order": "antiferromagnetic"}, "notes_on_the_results": {"notes": ["The remaining notes are on the crystal's structure and ground state.", "The crystal comes out as a metal with its U, which suits insulators: a U favours moments, and an order of charges or orbitals that would open a gap can be missed."]}, "run_times": {"this_property": ["Our DFT code, r²SCAN+U single point with Bader charges (20 atoms, 480 k-points, spin-polarised): 5.2 min on 16 vCPUs (Intel Xeon)."]}}